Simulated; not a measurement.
{"title": "A matched pair for the selective deposition of Ru: Ru(tmm)(CO)₃, with BuPO₃H₂ as the inhibitor, on Cu(111) and on SiOCH", "precursor": "Ru(tmm)(CO)₃ [tricarbonyl(trimethylenemethane)ruthenium]", "inhibitor": "BuPO₃H₂ [butylphosphonic acid]", "co-reactant": "H₂ [hydrogen]", "series": ["Selective deposition: each precursor, after BuPO₃H₂ [butylphosphonic acid], on two surfaces. The first is bare Cu(111), and the second is methylated amorphous SiO₂ (a model of SiOCH), with 2.8 Si–CH₃ and 1.4 OH per nm²", "Selective deposition: Ru(tmm)(CO)₃ [tricarbonyl(trimethylenemethane)ruthenium], after each inhibitor, on two surfaces. The first is bare Cu(111), and the second is methylated amorphous SiO₂ (a model of SiOCH), with 2.8 Si–CH₃ and 1.4 OH per nm²"], "method": "Plane-wave PAW DFT, on periodic slabs. Learned potentials quenched any glass and proposed the poses and paths, and r²SCAN+rVV10 refined the lowest, so it gives the structures, bond lengths and charges. The other functionals' energies are single points on those structures, with hybrids only where the slab has a gap. A lower pose or path may exist, and only a few sorts of first reaction were searched. On a layer those were up to three sorts at what is left of the surface, and one attack on the inhibitor.", "known_errors": "Such calculations failed our test of whether they predict a measured selectivity. A kinetic rule, which we fixed beforehand, turned their energies into a call of growth on one surface, on the other, or with no selectivity. It was right for 22 of 50 published cases (44%), where always saying “no selectivity” is right for 25. Of the 25 selective cases it got 6 and had 3 backwards, and it called 9 of the other 25 selective. Where all the functionals agreed it was right for 19 of 38. On 24 further cases it got 11, as does that same guess. This tests the slabs, the energies and that rule together, and says nothing of any one energy's accuracy. The simpler comparisons of rates that are given here weren't tested themselves, and neither they nor the methods' agreement should be read as a forecast of whether or where a film grows. Each surface is one small, ideal patch, which is taken to stay as it is. A rate is that of the most reactive site that was found, however scarce, so a face with few such sites can seem as reactive as one with many. Steps, grain boundaries, dirt, later reactions, the precursor's decomposition in the gas and the growth of nuclei are left out, so a ratio of first steps' rates isn't a film's selectivity. This method's transition states missed our check against measurements: r²SCAN+rVV10 put 18 of 19, mostly of small molecules on silicon and metals, lower against the gas than experiments do, and was off by 0.38 eV on average (76% of their mean size, or 3.7 decades in a rate at 250 °C), and rev-vdW-DF2 by 0.30 eV (59%). A second check judged r²SCAN+rVV10's mean errors by pass marks that we fixed beforehand. Its measurements are mostly of small molecules, and its desorptions mostly of weakly bound ones, near 200 K. The 55 free-energy barriers to desorption from metals were 22% off, mostly too high, which passes, but is no better than guessing one value for all (rev-vdW-DF2 was 30% off, mostly too low, and misses). Without Au and Ag r²SCAN+rVV10's error is 32%, which would miss. The 31 on bare oxides and graphite were 18% off, which passes (rev-vdW-DF2 was 29% off, and misses). The 20 prefactors of desorption were 1.5 decades off, mostly too high, which only just passes, but is no better than guessing one value for all. The 16 free-energy barriers to a first reaction on metals were 26% off, mostly too low, which misses (rev-vdW-DF2 was 26% off, mostly too low, and misses). The 14 free-energy barriers to a layer's decomposition on metals were 51% off, mostly too high, which misses, and is no better than guessing one value for all (rev-vdW-DF2 was 50% off, and misses). The worst was four times too high, in a perfect layer that left its fragments no free site, and 3 more layers gave no value. The 10 chances that a precursor reacts at a collision were 4.2 decades off, too high in 8, which misses, and is no better than guessing one value for all (rev-vdW-DF2 was 4.0 decades off, too high in 8, and misses). About half of those references are our estimates from the dose that saturates a face, whereas the calculation is for its best site. The 12 chances that H₂ or CH₄ reacts at a collision with a metal were 1.6 decades off, too high in 12, which passes (rev-vdW-DF2 was 1.0 decades off, too high in 10, and passes). The 43 full layers' densities were 27% off, which misses. On metals the outcome was right for 42 of 43 molecules that react on heating, and 18 of 27 that leave whole, which misses. Another 5 of its slowest cases hadn't ended. No rate was checked for a precursor of Mo, Ru or Hf, on a native oxide, or for any precursor on a layer. The SiOCH slab may not be in its lowest form. ", "definitions": "Energies are electronic ones, in eV, with no zero-point term. A binding energy, a top and a reaction energy count from the surface and the molecule apart, and are negative where they lie lower. A reaction's top is its highest saddle, or what stands in for one, and its products may lie higher still. Its barrier is that top above the whole molecule's bound state, as it's given. No barrier was searched between that state and the gas or a path's start, so the desorption barrier is taken as the binding's size. A reaction's values are those of the site where its path was followed, and its product may lie lower at another. A table of the fastest reaction's rates takes each method's own fastest at each temperature. But on a layer each reaction's way in from the gas was followed too, and gives the top where it's the harder step. A layer's loss counts from the intact layer, with any co-reactant apart. It's that of one of the better-held molecules, so a weaker one may go sooner, and the last ones later. A method that has no value for it is given r²SCAN+rVV10's in the fates. Those and the uptakes are a freshly dosed layer's, before any co-reactant. A star marks what is bound to the surface, and ·H a molecule or ligand that has taken up a hydrogen.", "rates": {"about": "Rates are by transition-state theory, from each named method's energies on r²SCAN+rVV10's structures, with a value for each temperature. The spread is the range of the methods' logarithms. rev-vdW-DF2 and optB88-vdW are close kin, so their agreement shows little. Gases are ideal, with their translation, rigid rotation, symmetry number and spin. Calculated vibrations are r²SCAN+rVV10's harmonic ones, of the whole molecule and of the surface's light atoms that it engages. A small imaginary one counts as real, and any under 50 cm⁻¹ is raised to that. Estimated vibrations come from a rule of ours, which turns a gas's rigid motions into soft vibrations and is fitted to calculated ones, so their prefactors are only typical ones. On 919 calculated states, most of them outside that fit, it misses the free energy's thermal part by 12% on average (about 13-fold in a rate at 280 °C), and by far more with bulky ligands, so it's shifted to match a like calculated state where there is one. For a bulky precursor that is bonded or reacting on an insulator's layer, that shift instead comes from fits of ours to how tightly its structure is held, made on about 4,000 calculated states. With each face left out in turn, they miss those states' thermal part by 5% on average (about threefold in a rate at 250 °C). They're less sure in the most crowded states, and at a top that is no saddle. On a conductor's layer the same fits are used, and are less sure, since they were made on insulators. They're corrected there by half of their mean miss on the clean face, for that precursor or else for others. Every site is taken to cover 0.2 nm², to match the calculated one, to ignore its neighbours and to trap each molecule that strikes it while it's empty. Desorption follows from that by detailed balance. “At once” marks a constant over kT/h, about 10¹³ s⁻¹, where this theory fails and no spread is given. A reaction's rate is how fast an unreacted site is converted for good, if that were its only reaction. A product can fall back until its by-product leaves, or until a further step uses it up, which is assumed to take a second. Only the time that a site spends unreacted is counted, unless a reaction's note says otherwise, so a rate can exceed that step's. A layer's group that leaves as a molecule counts as lost only once it's in the gas. An H atom that splits off an arriving molecule on a metal is assumed not to return. The rate includes the wait for a molecule, so it can't exceed the collisions, and methods that all reach that limit may still differ on the barrier. Tunnelling, other conformers and a weakly bound molecule's free gliding are left out, so the spread isn't the whole error. These are single steps on an ideal face, and not rates of growth.", "celsius": [150, 250, 350], "pressures_Pa": {"precursor": 10, "inhibitor": 100, "co-reactant": 100}}, "surfaces": {"Cu(111)": {"is": "bare Cu(111)", "work_function_eV": {"r²SCAN+rVV10": 4.93}}, "SiOCH": {"is": "methylated amorphous SiO₂ (a model of SiOCH), with 2.8 Si–CH₃ and 1.4 OH per nm²", "note": "This is one patch of 1.5 nm² of one glass, whose sites differ from each other and from other patches'. It has strained small rings, and hollows about 5 Å deep. Its methyls are all on top, where a real low-k film also has them inside, and often pores.", "slab's_band_edges_from_the_vacuum_eV": {"r²SCAN+rVV10": {"highest_filled": -7.73, "lowest_empty": -1.43}, "HSE06-D3(BJ)": {"highest_filled": -8.57, "lowest_empty": -1.24}}}}, "precursor_on_the_clean_surfaces": {"Cu(111)": {"cell": "0.88 nm², 64 atoms before the gas, 4×4 k-points and 540 eV", "doubts": ["Some of these results are doubtful; see the notes after them."], "whole_molecule": {"held_by": "3 bonds between its C and the face's Cu and 3 bonds between its Ru and the face's Cu", "shortest_distances_Å": {"its C to the face's Cu": 1.97, "its Ru to the face's Cu": 2.8}, "its_most_stretched_bond": "Ru–C, by 7%", "bader_charge_of_the_bound_molecule_e": -0.49, "binding_energy_eV": {"r²SCAN+rVV10": -0.74, "rev-vdW-DF2": -0.19, "optB88-vdW": -0.2, "spread": "0.55 eV (74%)"}, "vibrations": "calculated", "desorption": {"log10_prefactor_per_second_at_250_C": 18.4, "log10_rate_constant_per_second": {"r²SCAN+rVV10": [10.4, 11.9, 12.9], "rev-vdW-DF2": ["at once", "at once", "at once"], "optB88-vdW": ["at once", "at once", "at once"]}}}, "fastest_reaction_by_r²SCAN+rVV10_at_250_C": {"equation": "Ru(tmm)(CO)₃ → Ru(tmm)(CO)₂* + CO*", "doubts": ["Its top is the highest structure on the lowest way through all that DFT's search calculated, and may be no true saddle.", "Some of these results are doubtful; see the notes after them."], "sort": "scission of its Ru–CO bond", "lengths_at_its_top_Å": {"Ru–C, parting": 2.1}, "bader_charge_of_the_gas's_atoms_at_its_end_e": -0.65, "reaction_energy_eV": {"r²SCAN+rVV10": -1.67, "rev-vdW-DF2": -1.08, "optB88-vdW": -1.12, "spread": "0.59 eV (35%)"}, "vibrations": "calculated", "notes_on_the_results": {"doubts": ["An approximate top stands in for its transition state, so its rate is rough. By r²SCAN+rVV10 at 250 °C its product mostly falls back, so its rate rests on the assumed further step, and would be higher if that is quicker, as when its parts move apart on the metal or one of them desorbs."]}}, "other_reactions": [{"equation": "Ru(tmm)(CO)₃ → Ru(CO)₃* + tmm*", "doubts": ["Some of these results are doubtful; see the notes after them."], "r²SCAN+rVV10": {"reaction_energy_eV": -1.66}, "notes_on_the_results": {"doubts": ["At 250 °C its product mostly falls back.", "One of its bonds parts where no saddle was located, so its saddle is that of another stage.", "Its saddle is very loose, or another motion's.", "On its path the molecule comes near its periodic image, so the values include that contact."]}}, {"equation": "Ru(tmm)(CO)₃ → C₇H₅O₃Ru* + H*, by C–H scission", "r²SCAN+rVV10": {"reaction_energy_eV": -0.54}}], "notes_on_the_results": {"doubts": ["The lowest pose, at -1.38 eV in r²SCAN+rVV10, has one of the molecule's own bonds open. It isn't taken as the bound molecule, as a reaction's path opens such a bond on its way. That can be easy, and a molecule that settles in that pose is held more firmly, and may face higher barriers, than is given."]}}, "SiOCH": {"cell": "1.45 nm², 109 atoms before the gas, 1×1 k-points and 540 eV", "whole_molecule": {"held_by": "1 hydrogen bond between its O and the face's H", "shortest_distances_Å": {"its O to the face's H": 2.1}, "bader_charge_of_the_bound_molecule_e": 0.0, "binding_energy_eV": {"r²SCAN+rVV10": -0.62, "rev-vdW-DF2": -0.55, "optB88-vdW": -0.78, "HSE06-D3(BJ)": -0.7, "ωB97M-V": -0.64, "spread": "0.23 eV (37%)"}, "vibrations": "calculated", "desorption": {"log10_prefactor_per_second_at_250_C": 17.4, "log10_rate_constant_per_second": {"r²SCAN+rVV10": [11.4, 12.6, "at once"], "rev-vdW-DF2": [12.3, "at once", "at once"], "optB88-vdW": [9.5, 11.0, 12.0], "HSE06-D3(BJ)": [10.5, 11.8, 12.7], "ωB97M-V": [11.2, 12.4, "at once"], "spread": [2.8, null, null]}}}, "fastest_reaction_by_r²SCAN+rVV10_at_250_C": {"equation": "O–H* + Ru(tmm)(CO)₃ → O–Ru(CO)₃(tmm·H)*", "doubts": ["Some of these results are doubtful; see the notes after them."], "sort": "addition of the face's O–H to its tmm ligand and its Ru", "lengths_at_its_top_Å": {"O–H, parting": 0.99, "H–C, forming": 1.87, "Ru–O, forming": 2.7}, "bader_charge_of_the_gas's_atoms_at_its_end_e": 0.73, "reaction_energy_eV": {"r²SCAN+rVV10": -0.94, "rev-vdW-DF2": -0.77, "optB88-vdW": -1.09, "HSE06-D3(BJ)": -0.95, "ωB97M-V": -1.05, "spread": "0.32 eV (34%)"}, "vibrations": "calculated", "log10_prefactor_per_second_at_250_C": 13.0, "notes_on_the_results": {"doubts": ["By r²SCAN+rVV10 at 250 °C its product mostly falls back, so its rate rests on the assumed further step, and would be higher if that is quicker.", "Its saddle is very loose, or another motion's.", "Its reaction energy is that of a lower form of the product, to which no way was calculated."]}}, "other_reactions": [{"equation": "Ru(tmm)(CO)₃ → Ru(tmm)(CO)₂* + CO", "r²SCAN+rVV10": {"reaction_energy_with_the_by_product_in_the_gas_eV": 1.17}}]}}, "inhibitor_on_the_clean_surfaces": {"Cu(111)": {"cell": "1.48 nm², 108 atoms before the gas, 3×3 k-points and 540 eV", "whole_molecule": {"held_by": "1 bond between its O and the face's Cu", "shortest_distances_Å": {"its O to the face's Cu": 2.03}, "bader_charge_of_the_bound_molecule_e": -0.06, "binding_energy_eV": {"r²SCAN+rVV10": -1.35, "rev-vdW-DF2": -1.03, "optB88-vdW": -1.18, "spread": "0.32 eV (24%)"}, "vibrations": "calculated", "desorption": {"log10_prefactor_per_second_at_250_C": 18.6, "log10_rate_constant_per_second": {"r²SCAN+rVV10": [3.2, 6.1, 8.1], "rev-vdW-DF2": [7.0, 9.2, 10.7], "optB88-vdW": [5.2, 7.8, 9.5], "spread": [3.8, 3.1, 2.6]}}}, "fastest_reaction_by_r²SCAN+rVV10_at_250_C": {"equation": "BuPO₃H₂ → O₂P(OH)Bu* + H*, by O–H scission", "doubts": ["Some of these results are doubtful; see the notes after them."], "sort": "scission of its O–H bond", "lengths_at_its_top_Å": {"O–H, parting": 1.41}, "bader_charge_of_the_gas's_atoms_at_its_end_e": -0.98, "vibrations": "calculated", "log10_prefactor_per_second_at_250_C": 13.1, "notes_on_the_results": {"doubts": ["By r²SCAN+rVV10 at 250 °C its H could return within a second, so its rate holds only if that H is carried off.", "Its reaction energy is that of a lower form of the product, to which no way was calculated."]}}, "other_reactions": [{"equation": "BuPO₃H₂ → C₄H₁₀O₃P* + H*, by C–H scission", "doubts": ["Some of these results are doubtful; see the notes after them."], "notes_on_the_results": {"doubts": ["Its reaction energy is that of a lower form of the product, to which no way was calculated."]}}]}, "SiOCH": {"cell": "1.45 nm², 109 atoms before the gas, 1×1 k-points and 540 eV", "whole_molecule": {"held_by": "1 hydrogen bond between its O and the face's H and 2 hydrogen bonds between its H and the face's O", "shortest_distances_Å": {"its O to the face's H": 1.67, "its H to the face's O": 1.85}, "bader_charge_of_the_bound_molecule_e": 0.0, "binding_energy_eV": {"r²SCAN+rVV10": -1.29, "rev-vdW-DF2": -1.19, "optB88-vdW": -1.42, "HSE06-D3(BJ)": -1.35, "ωB97M-V": -1.29, "spread": "0.23 eV (18%)"}, "vibrations": "calculated", "desorption": {"log10_prefactor_per_second_at_250_C": 19.5, "log10_rate_constant_per_second": {"r²SCAN+rVV10": [5.1, 7.9, 9.7], "rev-vdW-DF2": [6.4, 8.9, 10.6], "optB88-vdW": [3.6, 6.6, 8.7], "HSE06-D3(BJ)": [4.4, 7.3, 9.3], "ωB97M-V": [5.1, 7.9, 9.7], "spread": [2.8, 2.3, 1.9]}}}, "fastest_reaction_by_r²SCAN+rVV10_at_250_C": {"equation": "OH* + BuPO₃H₂ → O₂P(OH)Bu* + H₂O", "sort": "condensation of its O–H with the face's O–H group", "lengths_at_its_top_Å": {"O–H, parting": 1.62, "Si–O, parting": 2.16, "H–O, forming": 1.0, "Si–O, forming": 1.68}, "reaction_energy_with_the_by_product_in_the_gas_eV": {"r²SCAN+rVV10": -0.32, "rev-vdW-DF2": -0.29, "optB88-vdW": -0.45, "HSE06-D3(BJ)": -0.42, "ωB97M-V": -0.37, "spread": "0.16 eV (50%)"}, "the_same_with_the_product_settled_to_a_lower_form_which_the_rates_do_not_use_eV": {"r²SCAN+rVV10": -0.58, "rev-vdW-DF2": -0.48, "optB88-vdW": -0.74, "HSE06-D3(BJ)": -0.67, "ωB97M-V": -0.69, "spread": "0.26 eV (45%)"}, "desorption_barrier_of_the_by_product_eV": {"r²SCAN+rVV10": 0.53, "rev-vdW-DF2": 0.46, "optB88-vdW": 0.53, "HSE06-D3(BJ)": 0.48, "ωB97M-V": 0.5, "spread": "0.07 eV (13%)"}, "vibrations": "calculated", "log10_prefactor_per_second_at_250_C": 11.7}, "other_reactions": [{"equation": "BuPO₃H₂ → O₂P(OH)Bu* + H*, by O–H scission, opening one of the face's Si–O bonds", "notes_on_the_results": {"doubts": ["At 250 °C its product mostly falls back.", "A path with a saddle 0.29 eV lower was passed over, for its poorer product or its other stages."]}}]}}, "inhibitor_layers": {"Cu(111)": {"form": "a layer of PC₄H₁₀O₃ from BuPO₃H₂, held by O–Cu bonds (BuPO₃H₂ → PC₄H₁₀O₃* + ½ H₂)", "molecules_in_the_cell": 8, "molecules_per_nm2": 5.4, "height_Å": 8.6, "bonds_to_the_face": {"O–Cu": {"for_each_molecule": 2.2, "mean_Å": 2.08}}, "share_of_the_face_hidden_from_above": 1.0, "widest_opening_from_above_Å": 0.0, "widest_opening_with_one_missing_Å": 1.6, "energy_of_adding_the_first_eV": {"r²SCAN+rVV10": -1.5, "rev-vdW-DF2": -1.01, "optB88-vdW": -1.19, "spread": "0.49 eV (33%)"}, "loss_by_heat": {"equation": "C₄H₁₀O₃P* → C₄H₁₀O₂P* + O*", "doubts": ["An acid's layer on a metal may also decompose by C–H scission, which wasn't searched, and so may go far sooner than this.", "Some of these results are doubtful; see the notes after them."], "reaction_energy_eV": {"r²SCAN+rVV10": 2.04, "rev-vdW-DF2": 2.04, "optB88-vdW": 2.11, "spread": "0.07 eV (3%)"}, "vibrations": "calculated and estimated", "log10_rate_of_crossing_its_top_per_molecule_per_second": {"r²SCAN+rVV10": [-14.3, -9.1, -5.5], "rev-vdW-DF2": [-13.3, -8.2, -4.8], "optB88-vdW": [-14.3, -9.1, -5.5], "spread": [1.0, 0.9, 0.7]}, "notes_on_the_results": {"doubts": ["By r²SCAN+rVV10 at 250 °C its product mostly falls back, so its rate of crossing is an upper limit on its decomposing by this path.", "In C₄H₁₀O₃P* → C₄H₁₀O₂P* + O* nothing was followed to the gas. Its products lie where the path ended, which may be far above their lowest places. So the molecule may decompose nearly as fast as it crosses that top.", "At the top of C₄H₁₀O₃P* → C₄H₉* + HO₃P* one of the face's Cu atoms is pulled 2.8 Å out of it. The top's energy includes that, so it isn't the reaction's on a flat face."]}}, "loss_by_H₂": {"equation": "C₄H₁₀O₃P* + H₂ → BuPO₃H₂ + H*", "doubts": ["Some of these results are doubtful; see the notes after them."], "reaction_energy_with_the_by_product_in_the_gas_eV": {"r²SCAN+rVV10": 1.64, "rev-vdW-DF2": 1.25, "optB88-vdW": 1.69, "spread": "0.44 eV (27%)"}, "vibrations": "calculated", "log10_rate_per_molecule_per_second": {"r²SCAN+rVV10": [-8.5, -5.8, -4.2], "rev-vdW-DF2": [-8.8, -6.4, -4.7], "optB88-vdW": [-9.3, -6.5, -4.8], "spread": [0.8, 0.7, 0.6]}, "notes_on_the_results": {"doubts": ["Its saddle is very loose, or another motion's.", "This is of H₂'s binding. The face has rearranged under the bound molecule, in that 3 of its Cu–O bonds parted. The binding includes that, and no barrier to it was searched for.", "The layer is crowded, in that its weakest molecule gains 0.6 eV less than a lone one in r²SCAN+rVV10. Any one molecule's loss can relieve that, so a fast loss may only thin the layer."]}}}, "SiOCH": {"form": "a layer of PC₄H₁₀O₃ from BuPO₃H₂, held by O–Si bonds, in place of some of the face's OH (BuPO₃H₂ + OH* → PC₄H₁₀O₃* + H₂O)", "doubts": ["Some of these results are doubtful; see the notes after them."], "molecules_in_the_cell": 1, "molecules_per_nm2": 0.7, "height_Å": 2.3, "bonds_to_the_face": {"O–Si": {"for_each_molecule": 1.0, "mean_Å": 1.64}}, "share_of_the_face_hidden_from_above": 0.27, "widest_opening_from_above_Å": 8.3, "face's_protons_left_in_the_cell": {"O–H": 1}, "energy_of_adding_the_first_eV": {"r²SCAN+rVV10": -0.58, "rev-vdW-DF2": -0.48, "optB88-vdW": -0.73, "HSE06-D3(BJ)": -0.67, "ωB97M-V": -0.69, "spread": "0.25 eV (43%)"}, "loss_by_H₂": {"equation": "C₄H₁₀O₃P* + H₂ → BuPO₃H₂ + H*", "reaction_energy_with_the_by_product_in_the_gas_eV": {"r²SCAN+rVV10": 1.68, "rev-vdW-DF2": 1.48, "optB88-vdW": 1.78, "HSE06-D3(BJ)": 1.64, "ωB97M-V": 1.73, "spread": "0.30 eV (18%)"}, "vibrations": "calculated", "log10_rate_per_molecule_per_second": {"r²SCAN+rVV10": [-16.1, -12.4, -9.9], "rev-vdW-DF2": [-15.3, -11.8, -9.4], "optB88-vdW": [-17.2, -13.3, -10.7], "HSE06-D3(BJ)": [-16.0, -12.4, -9.9], "ωB97M-V": [-18.9, -14.7, -11.9], "spread": [3.6, 2.9, 2.5]}}, "notes_on_the_results": {"doubts": ["The layer that we call full hides 27% of the face, not counting the face's own groups, and has an opening 8.3 Å wide. Molecules in another form might fill that."]}}}, "precursor_on_a_full_layer": {"Cu(111)": {"cell": "1.48 nm², with 252 atoms in the slab and its layer, 2×2 k-points and a cutoff of 540 eV", "not_searched": ["The clean face's reaction Ru(tmm)(CO)₃ → C₇H₅O₃Ru* + H*, by C–H scission wasn't searched here."], "whole_molecule": {"held_by": "no bond or hydrogen bond, going by distances", "shortest_distances_Å": {"its H to an inhibitor's H": 2.2}, "height_of_its_Ru_above_the_undisturbed_layer's_highest_heavy_atom_Å": 3.5, "bader_charge_of_the_bound_molecule_e": 0.0, "binding_energy_eV": {"r²SCAN+rVV10": -0.38, "rev-vdW-DF2": -0.31, "optB88-vdW": -0.49, "spread": "0.18 eV (47%)"}, "vibrations": "estimated", "desorption": {"log10_rate_constant_per_second": {"r²SCAN+rVV10": ["at once", "at once", "at once"], "rev-vdW-DF2": ["at once", "at once", "at once"], "optB88-vdW": ["at once", "at once", "at once"]}}}, "other_reactions": [{"equation": "Ru(tmm)(CO)₃ → Ru(tmm)(CO)₂* + CO*", "doubts": ["Its way in between the inhibitors wasn't followed all the way from the gas, and may have a higher point.", "Some of these results are doubtful; see the notes after them."], "notes_on_the_results": {"doubts": ["At 250 °C its product mostly falls back.", "Its saddle wasn't followed down to the reactants and the products.", "Its product has a CuRuC₇H₆O₃ with no bond to the face or the layer. Whether that would stay wasn't calculated.", "The search moved inhibitors by up to 1.8 Å across the face, and the energies include that. No barrier to those moves was calculated, so the layer may block more than this shows.", "The search drew one of the face's own Cu atoms 9.9 Å up, and the energies include that. No barrier to that was calculated.", "The search drew one of the face's own Cu atoms 11.0 Å up in the products, and the energies include that. No barrier to that was calculated."]}}]}, "SiOCH": {"cell": "1.45 nm², with 125 atoms in the slab and its layer, 1×1 k-points and a cutoff of 540 eV", "whole_molecule": {"held_by": "no bond or hydrogen bond, going by distances", "shortest_distances_Å": {"its H to the face's O": 2.39}, "height_of_its_Ru_above_the_undisturbed_layer's_highest_heavy_atom_Å": 0.7, "bader_charge_of_the_bound_molecule_e": -0.02, "binding_energy_eV": {"r²SCAN+rVV10": -0.6, "rev-vdW-DF2": -0.51, "optB88-vdW": -0.78, "HSE06-D3(BJ)": -0.66, "ωB97M-V": -0.65, "spread": "0.27 eV (45%)"}, "vibrations": "estimated", "desorption": {"log10_prefactor_per_second_at_250_C": 17.6, "log10_rate_constant_per_second": {"r²SCAN+rVV10": [11.7, 12.8, "at once"], "rev-vdW-DF2": [12.8, "at once", "at once"], "optB88-vdW": [9.6, 11.1, 12.2], "HSE06-D3(BJ)": [11.0, 12.2, 13.1], "ωB97M-V": [11.2, 12.4, "at once"], "spread": [3.2, null, null]}}}, "fastest_reaction_by_r²SCAN+rVV10_at_250_C": {"equation": "O–H* + Ru(tmm)(CO)₃ → O–Ru(CO)₃(tmm·H)*", "doubts": ["Some of these results are doubtful; see the notes after them."], "sort": "addition of the face's O–H to its tmm ligand and its Ru", "lengths_at_its_top_Å": {"O–H, parting": 0.98, "H–C, forming": 1.93, "Ru–O, forming": 2.75}, "vibrations": "estimated", "log10_prefactor_per_second_at_250_C": 13.0, "notes_on_the_results": {"doubts": ["By r²SCAN+rVV10 at 250 °C its product mostly falls back, so its rate rests on the assumed further step, and would be higher if that is quicker."]}}, "other_reactions": [{"equation": "Ru(tmm)(CO)₃ → Ru(tmm)(CO)₂* + CO", "r²SCAN+rVV10": {"reaction_energy_with_the_by_product_in_the_gas_eV": 1.39}}, {"equation": "[C₄H₁₀O₃P]* + Ru(tmm)(CO)₃ → [C₄H₁₀O₃P]Ru(tmm)(CO)₂* + CO, where the inhibitor's group is in square brackets", "doubts": ["Some of these results are doubtful; see the notes after them."], "r²SCAN+rVV10": {"reaction_energy_with_the_by_product_in_the_gas_eV": 1.11}, "notes_on_the_results": {"doubts": ["Its saddle wasn't followed down to the reactants and the products."]}}]}}, "precursor_on_a_layer_with_one_molecule_missing": {"Cu(111)": {"cell": "1.48 nm², with 234 atoms in the slab and its layer, 2×2 k-points and a cutoff of 540 eV", "not_searched": ["The clean face's reaction Ru(tmm)(CO)₃ → C₇H₅O₃Ru* + H*, by C–H scission wasn't searched here.", "The products of scission of its Ru–CO bond didn't keep their bonds as DFT relaxed them.", "The products of scission of its Ru–tmm bond didn't keep their bonds as DFT relaxed them."], "whole_molecule": {"held_by": "no bond or hydrogen bond, going by distances", "shortest_distances_Å": {"its O to an inhibitor's H": 2.48}, "height_of_its_Ru_above_the_undisturbed_layer's_highest_heavy_atom_Å": 2.1, "bader_charge_of_the_bound_molecule_e": -0.01, "binding_energy_eV": {"r²SCAN+rVV10": -0.46, "rev-vdW-DF2": -0.34, "optB88-vdW": -0.58, "spread": "0.24 eV (52%)"}, "vibrations": "estimated", "desorption": {"log10_rate_constant_per_second": {"r²SCAN+rVV10": ["at once", "at once", "at once"], "rev-vdW-DF2": ["at once", "at once", "at once"], "optB88-vdW": [11.9, 13.0, "at once"]}}}, "notes_on_the_results": {"doubts": ["The search met a form of the layer that lies 0.76 eV below the one that it was given, and its energies count from that."]}}, "SiOCH": "The cell holds one molecule, so this is the clean surface."}, "comparison": {"about": "These are calculated steps on ideal slabs, and no forecast of whether or where a film grows, even where the methods agree. A rule that we built on such steps called 22 of 50 published cases of selective deposition rightly (44%), where always saying “no selectivity” gets 25. What follows comes from the same states as the rates above. The precursor's uptake is how often an empty site gains it for at least a second. Where the bound molecule stays that long, every collision is assumed to count, less any that a calculated saddle before that state turns back. Otherwise it's the collisions times the chance of its likeliest reaction that leaves its central atom there. It has a range where a product can fall back or carry that atom off, or where the whole molecule, if it ignored its neighbours, would fill most sites but leaves within a second, as the further step that uses that state up takes a second or no time. Where r²SCAN+rVV10 has a by-product leave within that second, its calculated exit is the further step, and gives no range. By our own criterion the inhibitor stays where a lone molecule takes the layer's form within 100 s at 100 Pa, and then can't return to the gas within a second. A form that loses an H to a metal, or an acidic one to a bare metallic nitride's N or a metal's adsorbed O (whose hop to the metal is assumed), stays instead unless it's over 0.2 eV uphill in free energy, with that H adsorbed or gone as H₂ at 0.1 Pa, and always where we lack the H's energy. The layer is then taken to be complete, unless heat removes one of its molecules, or takes one over the top of a scission on a metal (other than a β hydrogen's), within a second, which may only thin it, and the precursor then has no rate. Nor has it where a form that wouldn't last crosses such a top, or loses one of two fragments other than H, sooner than it returns to the gas. Otherwise, where no form stays the surface is taken to be clean, though a few molecules may still break there, and where only another form does, whose layer wasn't calculated, the precursor has no rate. A layer is full by our own cut-off on what a further molecule gains, and a missing molecule's site is as it was before the inhibitor came. Further bonds, cross-links and reactions of a molecule's leftover ligands are left out, and only a few sorts of loss were searched. A form that has given off a by-product is assumed not to return, though on a hydroxylated oxide it might, by taking a neighbouring OH's proton.", "the_inhibitor's_fate": {"Cu(111)": {"note": "These leave out a possible way of decomposing, which wasn't searched.", "r²SCAN+rVV10": ["stays", "stays", "stays"], "rev-vdW-DF2": ["stays but may not fill its layer", "stays but may not fill its layer", "stays but may not fill its layer"], "optB88-vdW": ["stays", "stays", "stays but may not fill its layer"]}, "SiOCH": {"note": "These leave out its decomposition, which has no calculated rate.", "r²SCAN+rVV10": ["stays", "stays", "stays"], "rev-vdW-DF2": ["stays", "stays", "stays"], "optB88-vdW": ["stays", "stays", "stays"], "HSE06-D3(BJ)": ["stays", "stays", "stays"], "ωB97M-V": ["stays", "stays", "stays"]}}, "log10_of_the_precursor's_uptake_on_Cu(111)_over_that_on_SiOCH": {"without the inhibitor": {"r²SCAN+rVV10": [10.9, "8.8 to 10.2", "5.8 to 11.0"], "rev-vdW-DF2": [6.0, "2.7 to 7.3", "0.8 to 8.3"], "optB88-vdW": ["3.1 to 5.0", "0.7 to 5.3", "-1.4 to 6.6"], "spread": [7.8, 8.1, 7.2]}}, "at_250_C": {"the inhibitor": "By r²SCAN+rVV10, on Cu(111) the inhibitor stays, and on SiOCH it stays. On Cu(111) the layer's form lasts only if the H that it loses is carried off. On Cu(111) the layer may decompose far sooner than calculated, by a scission that wasn't searched. On SiOCH the layer that we call full hides only 27% of the face, not counting any groups of the face's own. On SiOCH no rate is given for the layer's loss by heat.", "without the inhibitor": "By r²SCAN+rVV10, on Cu(111) the precursor is taken up by reacting (Ru(tmm)(CO)₃ → Ru(tmm)(CO)₂* + CO*), at very roughly 10^3 s⁻¹, or at about 10^4 s⁻¹ if the product of another path (Ru(tmm)(CO)₃ → Ru(CO)₃* + tmm*), which can fall back, is used up at once. On Cu(111) the top is approximate, so the rate is rough. On SiOCH the precursor is taken up by reacting (O–H* + Ru(tmm)(CO)₃ → O–Ru(CO)₃(tmm·H)*), at about 10^-6 s⁻¹. On SiOCH that reaction may have an easier way than the one that is given, so the rate may be too low. Its calculated uptake is at least tenfold faster on Cu(111) by r²SCAN+rVV10 and rev-vdW-DF2, but left undecided between the two by optB88-vdW."}}, "run_times": {"about": "Measured hours of all the calculations that this pair draws on, most of which other records share. A card is a GPU.", "programs": ["dft", "dft", "PET-MAD-S 1.6.0", "dft-python", "simple-dftd3 1.7"], "r²SCAN+rVV10": {"core_hours": 2511.92, "card_hours": 0.31}, "rev-vdW-DF2": {"core_hours": 339.7}, "optB88-vdW": {"core_hours": 379.89}, "HSE06-D3(BJ)": {"core_hours": 3.37, "card_hours": 0.19}, "ωB97M-V": {"core_hours": 6.78, "card_hours": 0.4}, "searches, and other runs": {"core_hours": 1404.78, "card_hours": 0.29}}}